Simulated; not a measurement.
{"formula": "MoCl2", "space_group": "Cmce", "property": "Bader charges", "method": {"name": "r²SCAN+U+rVV10 (U = 2.7 eV on Mo), with Bader's analysis of the density", "program": "our DFT code", "known_error": "In our tests on over 100 crystals, our DFT code's and VASP's mean charges of an element differed by 0.01 e in the median, and by about 0.3 e at most, in perchlorates, where our DFT code's match a calculation with all the electrons."}, "notes": ["Sites are numbered by element in the order of the structure's list, and are given only where an element's atoms differ by 0.05 e or more.", "A Bader charge is not an oxidation state: in a salt it's usually smaller, and in an alloy it also counts how the atoms share the space.", "Our own script averages the atoms' charges, and gives any maximum of the density on a bond between two like atoms of a non-metal or metalloid to those atoms.", "The remaining notes are on the crystal's structure and ground state.", "A U works against bonds between atoms of Mo or W, and favours moments in their place. There are such bonds in this crystal, whose energy above the hull may therefore be much too high, unless the competing phases have them too.", "In our tests on five chlorides and bromides, the gap in r²SCAN with a U was up to 1.5 eV too narrow."], "caution": "The crystal's structure or ground state is in some doubt; see the notes after the results.", "values": {"mean_charges_e": {"Mo": 1.13, "Cl": -0.56}, "charges_of_unlike_sites_e": {"Mo1": 1.2, "Mo2": 1.09, "Mo3": 1.09, "Cl1": -0.6, "Cl2": -0.63, "Cl3": -0.54, "Cl4": -0.54}, "mean_basin_volumes_Å3": {"Mo": 13.1, "Cl": 28.4}}, "structure": {"cell": {"a": 13.864, "b": 11.302, "c": 11.32}, "sites": [["Mo", "8d", 0.1329, 0, 0], ["Mo", "8f", 0, 0.0661, 0.1478], ["Mo", "8f", 0, 0.148, 0.9341], ["Cl", "8d", 0.3035, 0, 0], ["Cl", "8f", 0, 0.1463, 0.3534], ["Cl", "16g", 0.1264, 0.0795, 0.794], ["Cl", "16g", 0.1269, 0.2063, 0.0792]], "relaxed_in": "r²SCAN+U+rVV10 (U = 2.7 eV on Mo)", "starting_structure": "a measured one from the Crystallography Open Database"}, "ground_state": {"method": "r²SCAN+U+rVV10", "program": "our DFT code", "energy_above_hull_meV_per_atom": 323, "magnetic_order": "none"}, "notes_on_the_results": {"notes": ["The basins leave out 5% of the cell, where the density is under 0.001 electrons per bohr³.", "The remaining notes are on the crystal's structure and ground state.", "The lowest calculated mixture of competing phases rests on the fitted energy of Mo, with which that metal's compounds are usually off by 0.1 eV for each of its atoms, and seldom by over 0.3. Alloys and other metal-rich compounds of Mo are left out in r²SCAN+U+rVV10, and one of them might lower the mixture."]}, "run_times": {"this_property": ["Our DFT code, r²SCAN+U+rVV10 single point with Bader charges (36 atoms, 60 k-points): 48 s on 16 vCPUs (Intel Xeon)."]}}